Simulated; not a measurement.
{"formula": "Pb", "space_group": "Fm-3m", "property": "sound speeds, the Debye temperature, and rough estimates of the thermal conductivity", "method": {"name": "Christoffel's equation for sound, starting from the crystal as relaxed in LDA", "program": "dft", "run_in": "LDA", "by_quantity": ["Debye temperature, longitudinal speed of sound, transverse speed of sound: LDA, from the elastic constants"], "in_general": "The elastic constants, from strained cells in the ground state's own method, give the speeds and the Debye temperature. Cahill's model gives the conductivity of a glass, and Slack's formula a rough one for the crystal, with no scattering calculated and the anharmonicity guessed from Poisson's ratio. In our test on 51 measured crystals, with r²SCAN's elastic constants, Slack's was typically off by a factor of 2.6, either way. The ground state's own program gives the stresses. Our own scripts fit the elastic constants to them, and apply the published formulas."}, "values": {"longitudinal_sound_speed_of_a_polycrystal_in_km/s": 2.43, "shear_sound_speed_of_a_polycrystal_in_km/s": 1.05, "Debye_mean_of_the_sound_speeds_in_km/s": 1.17, "highest_sound_speed_in_any_direction_in_km/s": 2.6, "lowest_sound_speed_in_any_direction_in_km/s": 0.75, "acoustic_impedance_of_a_polycrystal_in_MRayl": 28.7, "Debye_temperature_from_the_elastic_constants_in_K": 113, "least_lattice_thermal_conductivity_at_300_K_by_Cahill's_model_in_W/(m_K)": 0.26, "lattice_thermal_conductivity_at_300_K_by_Slack's_formula_in_W/(m_K)": null}, "structure": {"cell": {"a": 4.882}, "sites": [["Pb", "4a", 0, 0, 0]], "relaxed_in": "LDA", "starting_structure": "a measured one from the Crystallography Open Database"}, "notes_on_the_results": {"notes": ["Sound, from the elastic constants by the DFT code's LDA: in a polycrystal 2.43 km/s lengthwise and 1.05 in shear, from a bulk modulus of 52.4 GPa, a shear modulus of 13.1 GPa and a density of 11.83 g/cm³. Its acoustic impedance is 28.7 MRayl.", "The three waves' speeds in km/s are 2.27, 1.33 and 1.33 along a. Over all directions they range from 0.75 to 2.60.", "Debye temperature: 113 K, from a mean speed of 1.17 km/s, which is over the single crystal's directions and weights the slowest waves most.", "Cahill's model gives 0.26 W/(m K) at 300 K for the conductivity that its lattice would have as a glass, which is roughly the least that it could have.", "In LDA it is a metal, whose electrons carry and scatter heat, so Slack's estimate is left out."]}, "run_times": {"this_calculation": ["LDA relaxation in a fixed cell for the elastic constants, 2 runs (1 atom, 24×24×24 k-mesh, 1 step): 8 to 9 s each on 4 vCPUs (AMD EPYC)."]}}